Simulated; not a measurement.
{"formula": "InIrSe3", "space_group": "R-3", "property": "surface energy and band edges", "of": {"face": "(2 -1 -1 6)", "termination": "Se, with Se at 0.11 Å and In2Ir2Se2 at 0.30 Å beneath it as cut"}, "method": {"name": "r²SCAN+rVV10 on a slab, with HSE06 for the band edges that are marked so", "program": "dft", "known_error": "In our tests on ten faces, ionisation energies were on average 0.4 eV off in HSE06 and 0.8 in r²SCAN, and up to 1.1 and 1.7 too low (MgO), and seven faces' affinities 0.3 and 0.4 eV off on average, and up to 0.9 and 1.2; the surface energy is untested."}, "notes": ["The band edges are the crystal's own, and leave out the face's states in the gap.", "The cut breaks 5.7 In–Se (2.71 to 2.79 Å) and 3.8 Ir–Se (2.51 to 2.52 Å) bonds per nm², for the two new faces together.", "The slab is bare and stoichiometric. A learned potential (PET-OMat) chose its cut and starting positions, from which r²SCAN+rVV10 relaxed it, with its middle held. A reconstruction may have been missed.", "The values leave out spin–orbit coupling."], "caution": "The crystal's structure or ground state is in some doubt; see the notes after the results.", "structure": {"cell": {"a": 6.573, "c": 19.561}, "sites": [["In", "3a", 0, 0, 0], ["In", "3b", 0, 0, 0.5], ["Ir", "6c", 0, 0, 0.1743], ["Se", "18f", 0.0161, 0.3159, 0.9021]], "relaxed_in": "r²SCAN+rVV10", "starting_structure": "a calculated one from the Alexandria database", "slab": {"atoms": 80, "thickness_A": 18.5, "surface_cell": {"a": 10.01, "b": 11.39, "gamma": 112.3}}}, "values": {"surface_energy_J_per_m2": 0.62, "ionisation_energy_eV": 5.36, "electron_affinity_eV": 5.03, "ionisation_energy_hse06_eV": 5.71, "electron_affinity_hse06_eV": 4.94, "gap_at_face_eV": 0.17, "filled_surface_states_above_valence_top_eV": 0.16, "tensile_surface_stress_averaged_over_directions_N_per_m": 0.8, "outer_atoms_move_out_from_slab_middle_A": {"Se": 0.01}}, "ground_state": {"method": "r²SCAN+rVV10", "program": "dft", "energy_above_hull_meV_per_atom": 63, "magnetic_order": "none"}, "notes_on_the_results": {"notes": ["The band edges in HSE06 rest on its gap for the crystal, of 0.77 eV. In our tests on eight semiconductors of Ru or Ir, HSE06's gaps were 0.3 eV wider than measured on average, and r²SCAN's were the nearer in six.", "The remaining notes are on the crystal's structure and ground state.", "In r²SCAN+rVV10, a gap as narrow as this crystal's is often half the real one, or less."]}, "run_times": {"this_property": ["The learned potential PET-OMat, first guess at the structure, which DFT may not use (10 atoms): 11 s on 4 vCPUs (AMD EPYC).", "The learned potential PET-OMat, screening and relaxations of candidate slabs, 3 runs (at most 128 atoms): from 97 s (1 face) to 7.5 min (13 faces) on 16 vCPUs (AMD EPYC), summing to 11 min.", "r²SCAN+rVV10 single point, 15 runs: from 19 s (40 atoms, 8 k-points, cell with vacuum) to 3.7 min (120 atoms, 9 k-points, cell with vacuum) on 16 vCPUs, summing to 20 min.", "r²SCAN+rVV10 single point, 3 runs: from 36 s (10 atoms, 150 k-points) to 57 s (10 atoms, 135 k-points) on 4 vCPUs (Intel Xeon), summing to 2.4 min.", "r²SCAN+rVV10 relaxation in a fixed cell, 10 runs (cell with vacuum): from 23 s (20 atoms, 36 k-points, 2 steps) to 11 min (120 atoms, 4 k-points, 13 steps) on 16 vCPUs, summing to 23 min.", "HSE06 single point with band energies (10 atoms, 4×4×4 k-mesh, bands at 1 k-point): 26 s on 16 vCPUs (AMD EPYC).", "HSE06 single point (10 atoms, 4×4×4 k-mesh): 55 s on 16 vCPUs (AMD EPYC).", "r²SCAN+rVV10 single point with band energies, 2 runs (10 atoms, bands at 1 k-point): 13 s (98 k-points) and 16 s (4×4×4 k-mesh) on 4 vCPUs (Intel Xeon).", "r²SCAN+rVV10 single point with band energies, 3 runs (cell with vacuum): from 4.3 min (60 atoms, 45 k-points, bands at 17 k-points) to 6.7 min (80 atoms, 9 k-points, bands at 14 k-points) on 16 vCPUs, summing to 15 min.", "HSE06 single point, 3 runs (cell with vacuum): from 67 s (20 atoms, 16 k-points) to 5.1 min (40 atoms, 8 k-points) on 16 vCPUs (AMD EPYC), summing to 8.7 min.", "Together these used 21 vCPU-hours.", "These runs were for 4 cuts of its faces together."]}}